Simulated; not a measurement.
{"film": "amorphous SnO₂", "guest": "Cu", "charge": "+1", "method": "Plane-wave PAW DFT in our DFT code, at Γ, in fixed periodic cells with one added atom of the guest. Many starts were proposed by a learned potential, and r²SCAN found every structure here, with a cutoff of 330 eV, coarse grids and a held total spin. Energies are single points at those structures, with a free spin and the program's search for lower electronic states, in r²SCAN, r²SCAN+rVV10 and PBEsol at 570 eV, and in HSE06 and DD-PBE0 at 510 eV. (The cutoffs are smooth, and the program's warnings quote their upper ends, 10% higher.) Another method may prefer another site, spin or path than r²SCAN's. DD-PBE0 is PBE0 with 1/ε∞ of exact exchange, here 0.23. A full shell with a wide gap was tested for a magnetic state only in r²SCAN. There is no spin–orbit coupling, and no thermal or zero-point term. A cell's highest filled and lowest empty Kohn–Sham levels are given where they lie at the guest, shifted for its images, which can put them outside the gap.", "cells": "The film is modelled by 6 periodic cells, with no surface, which were chosen from 8 for a low energy and a wide gap. First the learned potential PET-MAD-S 1.6 quenched them from the melt at a median rate of about 60 K/ps, with springs to keep hot anions from pairing. r²SCAN, in an earlier build of our DFT code, then aged each by keeping whichever of over 100 local disturbances lowered it, and r²SCAN+rVV10 relaxed it to zero stress. This record uses 2 of them.", "check_against_measurements": "This film and charge haven't been checked. In the method's main check, which it missed, singly charged ions' barriers in SiO₂ and As₂Se₃ were about a quarter too low. Six looser comparisons were from 56% too low to 31% too high, and four disputed or doubtful measurements were missed by factors of 2 to 9.", "known_errors": "Cells' barriers scatter by a median 21% of their mean. A missed chain leaves a barrier too high, and a missed site too low. Searched twice as hard from another seed, 11 barriers under 2.8 eV moved by a mean of 7% (37% at worst). Higher ones are usually too high: 11 moved by a mean of 12% (39% at worst), mostly downwards. The RPA, at r²SCAN's structures, differed from 113 full shells' barriers by a mean of 4%, and VASP's r²SCAN from 14 barriers by 1%. In cells four times as large, 9 barriers at charge +1 moved by a mean of 1.4%, and 3 other saddles weren't found again. Real films have rarer and deeper traps, and other defects, than a few small cells do.", "film_alone": {"atoms_in_a_cell": {"O": 70, "Sn": 35}, "density_g_per_cm3": 6.86, "r²SCAN_permittivity_at_Γ_as_a_median_of_three_cells": {"static": 14.66, "optical": 4.26}, "gap_at_Γ_eV": {"r²SCAN": 1.22, "r²SCAN+rVV10": 1.19, "PBEsol": 0.62, "HSE06": 2.26, "DD-PBE0": 2.8}}, "definitions": "A cell's barrier is the highest top on the lowest chain of hops found that takes the guest from its lowest site to a site at least 10 Å away, and counts from the lowest site. The search, in r²SCAN, pulled the guest from the low sites in many directions, ran elastic bands between some of them, converged the saddles that mattered, and relaxed to both sides of each. The other methods were run only at the first site and r²SCAN's one or two highest tops, so they can miss their own highest. It's that atom's own barrier, with no field and no other defect. The charge is the whole cell's, and the barrier has no correction for its images. The film's strain energy is that of its atoms as they stand, with the guest taken away, over the untouched film. Its lasting change compares the last site with the first, each emptied and relaxed. Two of the film's atoms count as bonded up to 0.33 Å over their covalent radii's sum, unless both are Si, Ge, B or P and they share two or more N, O or C neighbours. A bond is listed as broken or made only if their distance also changes by over 0.5 Å, and a metal's contacts with metals, Si or Ge aren't listed.", "methods_spread_percent_of_r²SCAN's": 32, "methods_agree_on_the_cells'_order": false, "rates": {"about": "log₁₀ of the rate a second of such a move, from each method's mean barrier, with an assumed prefactor of 10¹³ a second, no field, and the film and the charge unchanged. An error of 0.2 eV is 1.5 powers of ten at 400 °C.", "100 °C": {"r²SCAN": -19.1, "r²SCAN+rVV10": -20.2, "PBEsol": -23.7, "HSE06": -13.5, "DD-PBE0": -13.6, "r²SCAN's_slowest_and_fastest_cells": [-20.5, -17.9]}, "400 °C": {"r²SCAN": -4.8, "r²SCAN+rVV10": -5.4, "PBEsol": -7.4, "HSE06": -1.7, "DD-PBE0": -1.7, "r²SCAN's_slowest_and_fastest_cells": [-5.6, -4.1]}}, "by_cell": {"cell 1": {"search": "309 pulls and 15 bands met 89 sites and 16 converged saddles, in 7,677 force calls, of which the last 3,961 gained little or nothing.", "r²SCAN": {"lowest_site": {"film's_bonds_changed": {"broken": {"Sn–O": 3}, "made": {"Sn–O": 3}}, "neighbours_Å": "O 1.89, O 1.96, O 2.02, O 2.04, O 2.15", "guest's_Bader_charge_e": 1.19, "cell's_moment_μB": 2.0, "guest's_Hirshfeld_moment_μB": 0.67, "film's_strain_energy_eV": 1.8}, "highest_top": {"distance_from_the_lowest_site_Å": 6.8, "film's_bonds_changed_since_then": {"broken": {"Sn–O": 5}, "made": {"Sn–O": 4}}, "neighbours_Å": "O 1.91, O 1.91, O 2.00, Sn 2.40", "guest's_Bader_charge_e": 0.72, "cell's_moment_μB": 0, "highest_filled_level": {"over_the_film's_valence_edge_eV": 0.71, "share_on_the_guest": 0.61}, "film's_strain_energy_eV": 1.32}, "hops": [{"top_eV": 0.56, "top_is": "the highest point of a pull or a band, as no saddle converged", "next_site_eV": 0.35, "guest_moves_Å": 0.1, "film's_largest_move_Å": 1.4, "lesser_sites_passed": 3}, {"top_eV": 1.36, "neighbours_at_the_top_Å": "O 1.81, O 1.92, O 2.02", "next_site_eV": 0.88, "neighbours_there_Å": "O 1.85, O 1.89, O 2.10, O 2.22", "guest_moves_Å": 2.4, "film's_largest_move_Å": 0.5}, {"top_eV": 1.59, "top_is": "the highest point of a pull or a band, as no saddle converged", "neighbours_at_the_top_Å": "O 1.87, O 2.03, O 2.12, O 2.14", "next_site_eV": 0.84, "guest_moves_Å": 1.4, "film's_largest_move_Å": 1.2}, {"top_eV": 1.54, "neighbours_at_the_top_Å": "O 1.89, O 1.95, O 2.10, O 2.40, O 2.44", "next_site_eV": 1.34, "guest_moves_Å": 3.1, "film's_largest_move_Å": 1.0, "lesser_sites_passed": 1}, {"neighbours_at_the_top_Å": "O 1.91, O 1.91, O 2.00, Sn 2.40", "next_site_eV": 0.97, "neighbours_there_Å": "O 1.79, O 1.84, O 2.08, O 2.20", "guest_moves_Å": 5.9, "film's_largest_move_Å": 0.5, "lesser_sites_passed": 6}, {"top_eV": 1.66, "neighbours_at_the_top_Å": "O 1.88, O 1.90, O 2.06, O 2.17", "next_site_eV": 1.59, "neighbours_there_Å": "O 1.89, O 1.93, O 1.94, O 2.17, Sn 2.60", "guest_moves_Å": 1.1, "film's_largest_move_Å": 0.3}], "film's_bonds_changed_at_the_end": {"broken": {"Sn–O": 3}, "made": {"Sn–O": 3}}, "lasting_change_in_the_film_eV": -0.11}}}, "doubts": ["Some of these results are doubtful; see the notes after them."], "notes_on_the_results": {"doubts": ["At the lowest site in cell 1, in r²SCAN, r²SCAN+rVV10, PBEsol, HSE06 and DD-PBE0, an electron lies in the film, away from the guest.", "At the lowest site in cell 1, the state in r²SCAN has a moment of about 2 μB, but the structure was found with 0.", "At the lowest site in cell 1, the state in r²SCAN+rVV10, PBEsol, HSE06 and DD-PBE0 has opposite spins on different atoms, but the structure was found without spin.", "At the lowest site in cell 1, the program questions the state or energy in HSE06 and DD-PBE0 (gap_may_close).", "In cell 1 the single points put the barrier far from the search's own, so an electronic state probably differs.", "At the lowest site in cell 2, in r²SCAN, r²SCAN+rVV10, PBEsol, HSE06 and DD-PBE0, an electron lies in the film, away from the guest.", "At the lowest site in cell 2, the state in HSE06 has opposite spins on different atoms, but the structure was found without spin.", "At the lowest site in cell 2, the program questions the state or energy in HSE06 and DD-PBE0 (gap_may_close).", "In cell 2 the single points put a later site below the first."]}, "run_times": ["further relaxations at one charge, in r²SCAN at the searches' cutoff, in our DFT code, 2 runs (106 atoms): 1,140 to 1,325 s each on 16 vCPUs (AMD EPYC 9755, Intel Xeon).", "a stretch of the search for hops, in r²SCAN at the searches' cutoff, in our DFT code, 6 runs (106 atoms): 2,937 to 7,730 s each on 16 vCPUs (AMD EPYC, Intel Xeon).", "bands that could complete a lower chain, in r²SCAN at the searches' cutoff, in our DFT code, 2 runs (106 atoms): 21 to 34 s each on one H100.", "single points in r²SCAN, with the search for lower states, in our DFT code, 9 runs (105 to 106 atoms): 34 to 2,000 s each on 8 vCPUs (AMD EPYC, AMD EPYC 9755, Intel Xeon).", "single points in r²SCAN, then r²SCAN+rVV10, then PBEsol, with the search for lower states, in our DFT code, 5 runs (106 atoms): 151 to 450 s each on 8 vCPUs (AMD EPYC, Intel Xeon).", "single points in HSE06, then DD-PBE0, with the search for lower states, in our DFT code, 2 runs (106 atoms): 463 to 692 s each on 16 vCPUs (AMD EPYC, Intel Xeon).", "relaxations of the film with the guest taken out, in r²SCAN at the searches' cutoff, in our DFT code, 3 runs (105 atoms): 125 to 255 s each on 4 vCPUs (AMD EPYC, AMD EPYC 9755).", "searches for saddles and their ends with a learned potential, and not DFT, 4 runs (106 atoms): 232 to 621 s each on one shared H100.", "saddles from proposed paths, in r²SCAN at the searches' cutoff, in our DFT code, 2 runs (106 atoms): 292 to 313 s each on one H100.", "a stretch of the search for hops, in r²SCAN at the searches' cutoff, in our DFT code, 4 runs (106 atoms): 413 to 2,484 s each on one H100.", "single points in HSE06, then DD-PBE0, with the search for lower states, in our DFT code, 3 runs (106 atoms): 36 to 80 s each on one H100."]}